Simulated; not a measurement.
{"formula": "LaMnNiSi2", "space_group": "I-4m2", "property": "magnetic ordering temperature, exchange couplings and magnons", "method": {"name": "r²SCAN linear response, with a classical Monte Carlo", "program": "The DFT code and UppASD 6.0.2"}, "notes": ["These values belong to the calculated collinear order, which may well not be the real one, and another order would have others.", "The spins are turned slightly, with all the electrons free to relax, and the energy is mapped on E = −Σ J e·e over pairs of unit vectors, so a positive J favours parallel spins.", "The Curie–Weiss temperature is much rougher than an ordering temperature, and can have the wrong sign where couplings compete.", "A coupling's neighbours are the number of such pairs that an atom of its first site has, on average.", "The remaining notes are on the crystal's structure and ground state.", "r²SCAN can give a metal moments that are too large, or that the real one lacks, and can choose the wrong order."], "values": {"curie_temperature_K": 486, "mean_field_temperature_K": 588, "curie_weiss_temperature_K": 588, "model_keeps_the_order": true, "magnon_bandwidth_meV": 100, "spin_wave_stiffness_meV_Å2": 379, "exchange_stiffness_pJ_per_m": 7.0, "mean_spins_with_what_they_induce_μB": {"Mn": 4.0}, "chief_couplings": [{"pair": "Mn–Mn", "distance_Å": 4.14, "neighbours": 4, "J_meV": 13.0}, {"pair": "Mn–Mn", "distance_Å": 5.84, "neighbours": 8, "J_meV": 11.0}, {"pair": "Mn–Mn", "distance_Å": 5.86, "neighbours": 4, "J_meV": 0.6}, {"pair": "Mn–Mn", "distance_Å": 8.27, "neighbours": 16, "J_meV": 0.31}, {"pair": "Mn–Mn", "distance_Å": 9.26, "neighbours": 8, "J_meV": -1.0}, {"pair": "Mn–Mn", "distance_Å": 10.91, "neighbours": 8, "J_meV": 0.7}, {"pair": "Mn–Mn", "distance_Å": 11.71, "neighbours": 4, "J_meV": 1.2}, {"pair": "Mn–Mn", "distance_Å": 11.71, "neighbours": 16, "J_meV": 0.2}]}, "structure": {"cell": {"a": 4.142, "c": 10.095}, "sites": [["La", "2a", 0, 0, 0], ["Mn", "2c", 0, 0.5, 0.25], ["Ni", "2d", 0, 0.5, 0.75], ["Si", "4e", 0, 0, 0.3759]], "relaxed_in": "r²SCAN", "starting_structure": "a calculated one from the Open Quantum Materials Database"}, "ground_state": {"method": "r²SCAN", "program": "dft", "energy_above_hull_meV_per_atom": 12, "magnetic_order": "ferromagnetic"}, "notes_on_the_results": {"notes": ["In this calculation it is a metal. The moments on La (0.11 μB) and Ni (0.30 μB) count as induced, and not as spins. Induced moments are by Hirshfeld's partitioning.", "All of one atom's couplings add up to: Mn +152 meV. The model fades them out between 12 and 24 Å, and each sum is of the faded ones, though the chief couplings are given whole.", "In the model this order is stable against every small turn, so no spiral, canting or other order lies lower.", "The magnons are from linear spin-wave theory without anisotropy. Their stiffness is the geometric mean of three principal values that run from 260 to 820 meV Å². The higher magnons would be broadened by the electrons' spin flips.", "The response is on a k-mesh of 1,125 points, with a smearing of 0.1 eV.", "A metal's distant couplings converge slowly. In our test on 142 metals of up to 16 atoms, by the force theorem, a k-mesh 1.5 times as fine, with the couplings faded out by 36 Å, changed the mean-field temperature by a median 1%. It changed those stiffnesses and magnon speeds that we would give as values by a median 3%, and one in ten by over 14%, and it reversed the order's stability against small turns in 9 of the metals."]}, "run_times": {"this_property": ["r²SCAN single point (5 atoms, 200 k-points, spin-polarised, light settings): 7 s on 4 vCPUs (AMD EPYC).", "r²SCAN single point with exchange couplings (5 atoms, 1,125 k-points, spin-polarised): 7.4 min on 4 vCPUs (Intel Xeon).", "UppASD, classical Heisenberg Monte Carlo temperature scan with the model's ground state and spin waves (1 spin and 324 couplings per cell, supercells of some thousands of spins): 6.7 min on 2 vCPUs (AMD EPYC).", "Together these used 43 vCPU-minutes."]}}